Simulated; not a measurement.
{"material": "amorphous Sn₅₁Zn₂₉Zr₁₁In₉ oxide", "nominal_atomic_percent": {"In": 3.38, "O": 62.48, "Sn": 19.14, "Zn": 10.88, "Zr": 4.13}, "how_its_cells_were_made": "The learned potential PET-MAD-S 1.6 cooled 6 melts of about 100 atoms (starting temperature 3300 to 3700 K) at 73 to 700 K/ps, with its pressure corrected to DFT's, to 45% of their starting temperature, and then to 300 K in a few ps. VASP, in r²SCAN+rVV10 without spin, then relaxed each glass's atoms and volume at 0 K. Springs kept the hot anions from pairing. So fast a quench leaves more disorder than a real glass has, and the composition may really crystallise or unmix.", "cell": "Number 4 of 6. One cell's values scatter about the glass's.", "atoms_in_the_cell": {"In": 4, "O": 63, "Sn": 19, "Zn": 11, "Zr": 4}, "structure": {"method": "A learned potential's quench, last relaxed in r²SCAN+rVV10 by our DFT code.", "cubic_cell_side_angstrom": 10.89, "positions_angstrom": {"In": [[3.62, 10.62, 3.24], [6.57, 0.32, 5.37], [4.69, 1.03, 8.24], [9.12, 6.08, 8.52]], "O": [[7.97, 0.01, 7.21], [5.33, 9.15, 1.75], [4.63, 8.85, 10.26], [8.42, 1.11, 4.59], [7.44, 0.16, 1.2], [5.02, 9.78, 4.5], [7.73, 2.86, 2.48], [1.87, 4.81, 6.28], [2.28, 4.96, 8.8], [1.83, 0.9, 2.16], [9.33, 2.79, 0.21], [0.19, 2.09, 5.63], [2.23, 0.29, 4.72], [3.76, 0.51, 10.17], [5.33, 1.55, 4.01], [0.82, 10.05, 7.86], [0.07, 7.05, 8.03], [8.8, 8.3, 7.95], [8.67, 2.93, 6.42], [10.12, 4.58, 4.71], [4.22, 3.0, 9.0], [7.47, 9.28, 5.08], [7.54, 5.8, 7.2], [4.76, 4.22, 6.29], [3.34, 6.24, 3.95], [1.27, 5.93, 2.53], [6.26, 8.62, 7.69], [4.98, 4.22, 2.99], [1.14, 2.03, 10.17], [3.8, 6.92, 6.9], [8.15, 8.68, 2.69], [4.48, 0.88, 1.66], [10.29, 2.33, 2.96], [5.05, 6.27, 9.49], [5.89, 1.82, 6.68], [3.72, 6.2, 1.04], [9.32, 7.43, 5.59], [10.26, 10.17, 5.59], [10.35, 4.39, 8.12], [7.14, 4.17, 4.77], [2.55, 7.64, 9.12], [10.0, 10.61, 1.85], [6.03, 2.67, 0.38], [10.74, 7.9, 3.43], [6.59, 5.4, 0.44], [6.14, 6.87, 2.44], [3.08, 1.86, 6.79], [9.12, 5.55, 2.31], [1.4, 7.86, 5.88], [3.7, 9.99, 7.8], [6.15, 6.97, 4.97], [9.27, 10.32, 10.0], [10.45, 8.13, 0.67], [2.58, 3.22, 3.85], [6.96, 3.76, 8.73], [1.36, 10.3, 10.73], [6.29, 0.19, 9.43], [10.25, 1.63, 8.3], [2.35, 9.03, 2.65], [9.38, 5.43, 10.46], [7.29, 8.58, 10.56], [0.93, 5.01, 0.1], [3.29, 3.48, 0.96]], "Sn": [[10.6, 6.21, 1.17], [8.98, 1.45, 1.63], [3.07, 4.81, 2.49], [4.51, 7.98, 8.4], [6.84, 3.75, 6.77], [5.67, 2.5, 2.29], [0.14, 0.26, 9.43], [1.89, 6.51, 7.46], [5.52, 10.57, 0.31], [6.28, 8.55, 3.51], [9.52, 1.04, 6.47], [2.7, 1.65, 0.52], [8.83, 3.14, 4.31], [7.66, 9.75, 8.82], [7.46, 7.64, 6.35], [3.13, 3.72, 7.49], [10.59, 8.61, 6.8], [8.75, 9.27, 0.89], [1.16, 1.81, 3.89]], "Zn": [[4.13, 2.6, 5.09], [2.61, 6.0, 10.4], [0.04, 3.98, 6.34], [2.29, 10.79, 6.6], [6.45, 5.42, 3.54], [9.37, 9.27, 4.09], [8.17, 4.45, 0.93], [2.72, 9.61, 9.6], [9.72, 6.3, 4.04], [0.85, 9.67, 1.6], [4.5, 5.98, 5.41]], "Zr": [[5.6, 4.19, 10.02], [1.75, 7.55, 3.83], [10.74, 3.66, 9.87], [5.48, 7.18, 0.55]]}}, "density": {"method": "The volume that VASP's r²SCAN+rVV10 gave after the learned potential's quench.", "known_error": "It was 4% from the measured density (root mean square) in 45 oxide glasses and dense films.", "g_per_cm3": 6.18}, "thermal_conductivity": {"method": "Calculated by the harmonic theory of Allen and Feldman, in r²SCAN+rVV10 without spin, by our plane-wave PAW DFT code. That relaxed the cell's atoms again at its volume, to 0.003 eV/Å, and found its force constants by perturbation theory, at 500 eV and Γ. They were interpolated to 4×4×4 wavevectors, with the long-ranged forces of the Born charges. A mode's diffusivity sums its couplings to the others by the heat flux, and we gave that sum's delta function a Gaussian's standard deviation of 1 meV, which is four spacings of the lower half of the modes. The modes have Bose–Einstein statistics, and the structure is frozen at every temperature. Anharmonicity, the long free paths of sound waves, any electrons' heat and a film's interfaces are left out.", "known_error": "It usually reads low, and it failed its check on films. For about 55 bulk oxide glasses at room temperature, it gave a median 0.8 of the measured value, and 0.65 to 1.1 for eight in ten. About a quarter of those were measured as diffusivities, which we multiplied by our own heat capacities. For 19 oxide and nitride films the median was 0.8 too, but that range was 0.5 to 1.6, and it predicted the changes between one laboratory's films no better than assuming none. In–Zn and In–Ga–Zn oxides read 0.45 to 0.75, and no oxide of Hf or Zr could be checked. Other temperatures are nearly unchecked, and the cold values can be much lower still, as Si₃N₄'s was at 100 K.", "cautions": ["Some of these results are doubtful; see the notes after them."], "at_300_k_w_per_m_k": 0.816, "along_x_y_and_z_at_300_k_w_per_m_k": [0.798, 0.78, 0.87], "by_temperature_w_per_m_k": {"100 K": 0.445, "150 K": 0.591, "200 K": 0.693, "250 K": 0.765, "300 K": 0.816, "400 K": 0.879, "500 K": 0.913, "600 K": 0.934}, "notes_on_the_results": {"cautions": ["In this cell, the Bragg reflections are near or over our limit for a glass, so there may be some crystalline order."]}}, "dielectric_response": {"method": "Perturbation theory in r²SCAN+rVV10 by our DFT code, on a shifted 2×2×2 mesh, with the ions' part from the harmonic modes at Γ. One soft mode can dominate that part in a cell.", "known_error": "These weren't themselves checked against measurements. In 356 oxide cells both constants were a median 2% above those of a method in VASP, whose static constant erred by about 25% against measured oxides. That one was 1.6 to 1.8 times too high for five of nine films with much La or Zr, and only 0.4 to 0.6 of the four highest measured constants, those of Nb₂O₅, SrTa₂O₆, LaLuO₃ and a bismuth borate.", "electronic_dielectric_constant": 4.21, "static_dielectric_constant": 16.6, "mean_born_charges_e": {"In": 3.34, "O": -2.12, "Sn": 4.03, "Zn": 2.25, "Zr": 4.8}}, "notes_on_the_results": {"remarks": ["2 of the 6 melts showed Bragg peaks at first, and ended amorphous only when cooled again, faster."]}, "run_times": ["r²SCAN+rVV10 relaxation, perturbation theory with a field and Allen–Feldman sums in our DFT code (101 atoms): 623 s on 16 vCPUs (AMD EPYC)."]}